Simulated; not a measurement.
{"formula": "Ti6RuZn5", "space_group": "Cmmm", "property": "Mössbauer parameters", "of": {"nucleus": "99Ru"}, "method": {"name": "r²SCAN", "program": "dft", "known_error": "In our tests its isomer shifts missed 11 measured ones by 0.06 mm/s on average, of a range of 1.9."}, "notes": ["The parameters are for atoms at rest. Velocities are for the γ ray of 89.4 keV. The coupling is eQVzz, for the excited level's tabulated quadrupole moment Q of +231 mb (Stone, IAEA, INDC(NDS)-0833, 2021).", "The isomer shift is against Ru metal, from the density at the nucleus by a straight line that is fitted to the measured shifts of 11 sites. Four of those are complex ions, which we calculated in salts of our own choice. We haven't compared this nucleus's calculated couplings with measured ones.", "Where the asymmetry is near 1, the signs and Vzz's axis say little."], "values": {"sites": {"Ru": {"isomer_shift_mm_per_s": 0.23, "quadrupole_coupling_mm_per_s": -0.13, "Vzz_1e21_V_per_m2": -1.7, "asymmetry": 0.85, "Vzz_axis": "along a"}}}, "structure": {"cell": {"a": 4.402, "b": 13.168, "c": 6.238}, "sites": [["Ti", "4k", 0, 0, 0.2487], ["Ti", "8n", 0, 0.3363, 0.246], ["Ru", "2b", 0.5, 0, 0], ["Zn", "2c", 0.5, 0, 0.5], ["Zn", "4i", 0, 0.1659, 0], ["Zn", "4j", 0, 0.1704, 0.5]], "relaxed_in": "r²SCAN", "starting_structure": "a calculated one from the Alexandria database"}, "ground_state": {"method": "r²SCAN", "program": "dft", "energy_above_hull_meV_per_atom": 42, "magnetic_order": "none"}, "notes_on_the_results": {"notes": ["By Löwdin's projections, Ru's d orbitals hold 7.45 electrons, and dxy + dx²−y² − (dxz + dyz)/2 − dz² is 0.00, with z along the axis of Vzz. These counts move charge from anions to cations, so they compare only between sites with like neighbours, and to about 0.03 electron. A positive imbalance makes Vzz more positive, but uneven p orbitals, which aren't counted, often outweigh it."]}, "run_times": {"this_property": ["r²SCAN single point with electric field gradients (12 atoms, 1,050 k-points): 15 s on 16 vCPUs (AMD EPYC).", "r²SCAN single point with electric field gradients (12 atoms, 480 k-points): 41 s on 4 vCPUs (AMD EPYC).", "r²SCAN single point (12 atoms, 480 k-points): 53 s on 4 vCPUs (AMD EPYC).", "Together these used 10 vCPU-minutes."]}}